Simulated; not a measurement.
{"formula": "TlMnCl3", "space_group": "Pnma", "property": "lattice thermal conductivity", "of": {"temperature_K": 300}, "method": {"name": "the phonons' Boltzmann equation with three-phonon, four-phonon and isotope scattering but none by spins, and wave-like tunnelling between branches, on forces from r²SCAN+U+rVV10", "program": "The DFT code, phono3py 4.13 and FourPhonon 1.3, with our own scripts for the force constants", "known_error": "In our test of r²SCAN near 300 K on 7 crystals with such strongly damped phonons, it was typically a factor of 1.4 from the measured value, and mostly too low. None of those was a metal or a magnet, or held hydrogen."}, "notes": ["The crystal is taken as perfectly ordered, and any mixing of its elements on one kind of site, as in a solid solution, would usually lower the conductivity, and greatly if their masses differ widely.", "The conductivity is a mean over directions, for the perfect lattice as it is at 0 K, whether or not that survives to this temperature.", "The force constants were fitted to the forces in 70 randomly displaced supercells, with Born charges found by perturbation theory with PBEsol+U, on the crystal as relaxed in that, with a U of 3.9 eV on Mn.", "The forces are those of the antiferromagnetic state that was calculated, at 0 K. Heat that the spins carry is left out, and so is their scattering of phonons. That scattering would lower the lattice's part, above all where the spins are disordered. In our test at 300 K, MnF₂, MnO and MnTe, and NiO and Fe₂O₃ with a U, came out at 0.7 to 1.4 times their measured conductivities, but Cr₂O₃ at 3.4 times.", "The strongest bonds set the cubic forces' share, which says little of a loosely held atom.", "The carriers' medians are weighted by the heat that each mode carries, and that of the free path needn't be the product of the other two. These medians follow whichever modes still carry the heat, so more scattering can raise them.", "Branches are counted from the lowest at each wavevector.", "The phonons' mesh has 315 wavevectors, and a listed mode's share of the heat is that of all its equivalent wavevectors together. The modes nearest Γ also stand for the longer waves that the mesh misses, so their shares, and those of the lowest frequencies, depend on the mesh. The four-phonon rates are sampled at random, so the lifetime and share of a mode that is scattered mostly that way can be far off.", "Tunnelling between branches is in the conductivity, and is left out of the shares of the heat and of the medians.", "The heat capacity and the diffusivity too are the vibrations' alone.", "Wavevectors q are in the reciprocal axes of the conventional cell.", "The vibrations are calculated without spin–orbit coupling, which can shift them with such heavy atoms.", "The remaining notes are on the crystal's structure and ground state.", "In our tests on five chlorides and bromides, the gap in r²SCAN with a U was up to 1.5 eV too narrow.", "With spin–orbit coupling a gap in r²SCAN+U+rVV10 is usually too narrow, so it needn't be nearer the real one than the gap without.", "r²SCAN+U+rVV10 can choose the wrong magnetic order, or give one to a crystal that really has none."], "caution": "Some of these results are doubtful; see the notes after them.", "structure": {"cell": {"a": 8.848, "b": 3.807, "c": 14.618}, "sites": [["Tl", "4c", 0.0643, 0.25, 0.1752], ["Mn", "4c", 0.3367, 0.25, 0.9439], ["Cl", "4c", 0.2196, 0.25, 0.7925], ["Cl", "4c", 0.3264, 0.25, 0.5022], ["Cl", "4c", 0.4758, 0.25, 0.1002]], "relaxed_in": "r²SCAN+U+rVV10 (U = 1.7 eV on Mn)", "starting_structure": "a calculated one from the Materials Project"}, "values": {"conductivity_W_per_m_K": 0.73, "conductivity_by_axis_W_per_m_K": {"a": 0.54, "b": 1.1, "c": 0.57}, "isotopically_pure_conductivity_W_per_m_K": 0.73, "conductivity_in_100_nm_grains_W_per_m_K": 0.61, "conductivity_by_axis_within_one_100_nm_grain_W_per_m_K": {"a": 0.45, "b": 0.92, "c": 0.45}, "frequency_below_which_heat_is_carried_in_100_nm_grains_cm-1": {"50%": 29, "90%": 159}, "percent_of_heat_by_the_lowest_three_branches_in_100_nm_grains": 42, "lattice_thermal_diffusivity_mm2_per_s": 0.45, "isochoric_heat_capacity_MJ_per_m3_K": 1.61, "heat_carriers": {"median_free_path_nm": 14, "median_speed_km_per_s": 1.4, "median_lifetime_ps": 11, "percent_of_heat_capacity_that_carries_half_the_heat": 0.66}, "frequency_below_which_heat_is_carried_cm-1": {"50%": 25, "90%": 133}, "percent_of_heat_by_frequency_cm-1": {"0 to 20": 39, "20 to 40": 28, "40 to 60": 9, "60 to 80": 4, "80 to 100": 6, "100 to 120": 2, "120 to 140": 2, "140 to 160": 1, "160 to 180": 3, "180 to 200": 3, "over 200": 2}, "percent_of_heat_by_branch": {"1": 21, "2": 16, "3": 13, "4": 3, "5": 11, "6": 1, "7 to 60": 35}, "modes_that_carry_the_most_heat": [{"branch": 3, "at": "q = (0, 1/15, 0)", "equivalent_wavevectors": 2, "frequency_cm-1": 18, "speed_km_per_s": 2.8, "lifetime_ps": 36, "percent_of_heat": 4.6}, {"branch": 3, "at": "q = (1/7, 0, 0)", "equivalent_wavevectors": 2, "frequency_cm-1": 14, "speed_km_per_s": 2.5, "lifetime_ps": 43, "percent_of_heat": 3.8}, {"branch": 5, "at": "q = (1/7, 0, 1/3)", "equivalent_wavevectors": 4, "frequency_cm-1": 27, "speed_km_per_s": 2.6, "lifetime_ps": 14, "percent_of_heat": 3.1}, {"branch": 1, "at": "q = (0, 1/15, 0)", "equivalent_wavevectors": 2, "frequency_cm-1": 10, "speed_km_per_s": 1.7, "lifetime_ps": 62, "percent_of_heat": 2.9}, {"branch": 5, "at": "q = (0, 1/15, 1/3)", "equivalent_wavevectors": 4, "frequency_cm-1": 28, "speed_km_per_s": 2.4, "lifetime_ps": 13, "percent_of_heat": 2.7}, {"branch": 1, "at": "q = (1/7, 1/15, 0)", "equivalent_wavevectors": 4, "frequency_cm-1": 11, "speed_km_per_s": 1.4, "lifetime_ps": 48, "percent_of_heat": 2.5}, {"branch": 1, "at": "q = (1/7, 1/15, 1/3)", "equivalent_wavevectors": 8, "frequency_cm-1": 16, "speed_km_per_s": 1.4, "lifetime_ps": 21, "percent_of_heat": 2.5}, {"branch": 2, "at": "q = (0, 0, 1/3)", "equivalent_wavevectors": 2, "frequency_cm-1": 13, "speed_km_per_s": 1.6, "lifetime_ps": 38, "percent_of_heat": 2.2}], "heat_capacity_weighted_anharmonic_linewidth_percent_of_frequency": 6.6, "cubic_forces_at_classical_thermal_displacements_percent_of_harmonic": 24, "four_phonon_percent_of_heat_carrying_phonons_scattering": 16, "tunnelling_percent_of_conductivity": 25}, "ground_state": {"method": "r²SCAN+U+rVV10", "program": "dft", "energy_above_hull_meV_per_atom": 0, "magnetic_order": "antiferromagnetic", "kind_of_order_is_decided_in_this_method": false}, "notes_on_the_results": {"notes": ["The conductivity would be 17% higher without four-phonon scattering, and 1% higher in the relaxation-time approximation.", "Our own correction for the longest sound waves, which phono3py's mesh samples poorly, gives 12% of the conductivity.", "The grains' walls are taken to scatter every phonon. The conductivity in grains includes 0.19 W/(m K) of tunnelling, which was calculated again with the walls' scattering added to the modes' widths. The values by axis within one grain include tunnelling.", "Tunnelling isn't calculated again for the mean values without four-phonon scattering and with one isotope of each element, but is held at 0.18 W/(m K).", "By the fitted force constants, the lowest optical mode at Γ is 27 cm⁻¹, moving the atoms mostly along a, with 94% of its kinetic energy on Tl; and the lowest mode of the waves that double the cell, at q = (0, 0, 1/2), is 17 cm⁻¹, moving the atoms mostly along a, with 65% of its kinetic energy on Tl, 23% on Cl and 12% on Mn. Under 40 cm⁻¹ the fit can be off by tens of cm⁻¹, and can hide a weak instability. A mode can be low because its atoms are heavy, so these shares needn't show which atom is held most loosely.", "At 300 K its phonons are strongly damped. Heat then also shifts their frequencies, which is left out, and can change the value by a third or more.", "A separate calculation of its harmonic spectrum, by frozen waves, found no imaginary mode at its own wavevectors.", "The remaining notes are on the crystal's structure and ground state.", "The magnetic order is undecided, since the lowest states are too close to rank with confidence.", "The gap depends on the order: in r²SCAN+U+rVV10 and on the same k-points, another state, with a net moment of 5.0 μB per formula unit, has a gap that is 0.15 eV narrower."]}, "run_times": {"this_property": ["Drawing of randomly displaced supercells: 2 s on 4 vCPUs (AMD EPYC).", "r²SCAN+U+rVV10 single point, 74 runs (spin-polarised): from 12 s (100 atoms, 1 k-point) to 52 s (100 atoms, 4 k-points) on 16 vCPUs, summing to 32 min.", "PBEsol+U single point (20 atoms, 20 k-points, spin-polarised): 17 s on 4 vCPUs (AMD EPYC).", "PBEsol+U relaxation, 2 runs (20 atoms, spin-polarised): 10 s (84 k-points, 2 steps) and 13 s (20 k-points, 6 steps) on 16 vCPUs (AMD EPYC).", "PBEsol+U single point with band energies, 4 runs (20 atoms, 84 k-points, spin-polarised): from 21 s (bands at 27 k-points) to 37 s (bands at 120 k-points) on 16 vCPUs (AMD EPYC), summing to 1.8 min.", "PBEsol+U DFPT permittivity and Born charges with their ground state (20 atoms, 20 k-points, further k-points of its own for the field's response, spin-polarised): 65 s on 16 vCPUs (AMD EPYC).", "phono3py and FourPhonon, phonon Boltzmann transport with three-phonon scattering and randomly sampled four-phonon processes, after a fit of force constants to given forces (20 atoms, 315 three-phonon q-points): 3.5 min on 16 vCPUs (AMD EPYC).", "Together these used 10 vCPU-hours."]}}